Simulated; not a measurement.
{"property": "adsorption energy", "adsorbate": "SiMe3(NMe2)", "adsorbate_name": "(dimethylamino)trimethylsilane", "adsorbate_formula": "C5H15NSi", "surface": "bare β-Mo₂N(001)", "series": ["Adsorption of trimethylsilyl compounds, Me3SiX, on bare β-Mo₂N(001), changing the group X", "Adsorption of SiMe3(NMe2) on the bare (100) faces of cubic nitrides and carbides, changing the compound"], "definition": "The energy of the slab with one adsorbate, less those of the relaxed clean slab and the free adsorbate, so that a negative one means binding. It has no zero-point, thermal or spin–orbit term.", "method": "Plane-wave PAW DFT, with a dipole correction and Gaussian smearing of 0.2 eV, extrapolated to none. r²SCAN+rVV10 relaxed the slabs at a cutoff of 570 eV with a shifted 2×2 mesh, and their energies are single points with a Γ-centred 3×3 mesh. rev-vdW-DF2 and vdW-DF2 each relaxed the lowest structure and its references again, with no search of its own (so a looser form may be lower in it) and with the slab scaled to its own lattice, at 510 eV (570 for vdW-DF2). The free adsorbate is in a box, at Γ with 0.01 eV of smearing, relaxed from a conformer that the learned potential OrbMol chose. The DFT code's cutoffs are the middle of a smooth edge, and its single points have its search for lower electronic states. The slab's runs have no spin, though r²SCAN+rVV10 would lower the clean one's free energy at this smearing by 0.04 eV by making it magnetic, which is probably an artefact.", "slab": "The slab was cut from the bulk crystal, with 4 atomic layers. The lowest 2 are held at the bulk's places. The best arrangements from annealing with the learned potential PET-MAD-S were at most 0.01 eV lower in DFT. Its cell has 64 Mo and 32 N, and one adsorbate on one side, which is 0.69 per nm².", "search": "The learned potential PET-MAD with D3 and another learned potential proposed poses from 240 starts and 48 further moves. DFT took a few steps in 10 trials, and went on to relax 4. The search was for the whole molecule, and didn't look for its reactions, whose products may lie much lower. Starts were put in contact, so a barrier may lie between the gas and a structure here.", "known_errors": "Against 5 measured energies of small molecules on RuO₂, IrO₂ and TiN, r²SCAN+rVV10 failed our check. It missed them by 0.47 eV on average (41% of their mean), mostly binding too strongly. The other methods' errors in the energies were 31% in rev-vdW-DF2, 17% in vdW-DF2 and 36% in RPBE. None of those adsorbates had Si. Against the RPA on its own structures, on Cu, Ru, Mo and TiN, r²SCAN+rVV10 bound molecules more strongly by 0.42 eV on average (44%, in 38 cases), and atoms and radicals by 0.45 eV (12%, in 17). rev-vdW-DF2 did so by 21% and 13%. In 70 random cases, two searches that were at least as thorough as this one differed by over 0.05 eV in five (by up to 1.2 eV, or about 50%), and in a sixth only one of them found a minimum with the molecule whole. So a lower structure is missed in a few per cent or more. In 25 cases, 1.3 to 2 times the area moved the energy by 0.02 eV on average (1%), and 0.19 at most. On ten metallic faces two more held layers moved CO's and O's energies by 0.06 eV on average (2%), and by 0.13 at most.", "notes": ["The energies here count from a higher, metastable form."], "adsorption_energy_eV": {"r²SCAN+rVV10": -1.63, "rev-vdW-DF2": -1.37, "vdW-DF2": -0.93}, "agreement": "The 3 functionals agree on the sign. They span 0.70 eV, or 43% of r²SCAN+rVV10's value.", "log10_of_the_desorption_rate_per_s": {"about": "Only an estimate, which takes the binding energy for the barrier. Its prefactor of 1e16 per second is assumed, and could be off by two or three powers of ten. Each 0.1 eV of error in the energy is about another, and r²SCAN+rVV10 mostly binds too strongly, so the true rate is probably higher, and may lie outside the range. A reaction may come first.", "150 °C": {"r²SCAN+rVV10": -3, "range_over_the_functionals": [-3, 5]}, "300 °C": {"r²SCAN+rVV10": 2, "range_over_the_functionals": [2, 8]}}, "in_r²SCAN+rVV10": {"geometry": {"about": "A bond here is a distance within 0.4 Å of the sum of two covalent radii, or 0.3 Å with H.", "binding": "Its N is bonded to 1 Mo of the surface.", "bonds_to_the_surface": {"adsorbate N (which had bonds to 2 C and 1 Si) to surface Mo (which had 3 N among its neighbours)": {"ang": [2.4], "bond_index_ICOBI": [0.32]}}, "height_of_its_lowest_N_over_the_outermost_Mo_and_N_ang": 2.3, "its_most_changed_bonds_free_and_adsorbed_ang": {"Si–N": [[1.735, 1.81]], "C–N": [[1.449, 1.481], [1.449, 1.481]], "C–H": [[1.092, 1.105], [1.092, 1.104], [1.096, 1.103], [1.096, 1.103]]}, "angles_free_and_adsorbed_deg": {"at its bonded N": [[111.6, 120.0, 120.1], [106.6, 110.0, 110.1]]}, "largest_move_in_the_slab_but_for_H_ang": {"Mo": 0.08}, "shortest_distance_to_its_periodic_images_ang": 6.71}, "parts_of_the_energy_eV": {"straining_the_slab": 0.15, "straining_the_adsorbate": 0.34, "joining_the_two_in_those_shapes": -2.12}, "rVV10's_term_within_the_whole_eV": -0.76, "bader_charges_e": {"net_on_the_adsorbate's_atoms": -0.07, "at_its_closest_bonds_before_and_after": {"adsorbate N (which had bonds to 2 C and 1 Si)": [-1.51, -1.45], "surface Mo (which had 3 N among its neighbours)": [0.94, 1.01]}}, "dipole_of_the_free_adsorbate_debye": 0.21, "work_function_clean_and_covered_eV": [3.79, 2.91], "d_band_centre_of_the_clean_site_from_the_fermi_level_eV": {"Mo": -0.35}, "other_relaxed_structures": [{"binding": "Its N is bonded to 1 Mo of the surface.", "closest_bonds": ["adsorbate N (which had bonds to 2 C and 1 Si) to surface Mo (which had 2 N among its neighbours), 2.47 Å"], "energy_from_the_same_zero_eV": -1.56}, {"binding": "1 of its H is bonded to 1 Mo of the surface.", "closest_bonds": ["adsorbate H (which had bonds to 1 C) to surface Mo (which had 3 N among its neighbours), 2.15 Å"], "energy_from_the_same_zero_eV": -1.02}], "structure": {"about": "In Å, from the slab's nearest atom, with z along the outward normal.", "cell_ang": [[12.014, 0.0, 0.0], [0.0, 12.014, 0.0], [0.0, 0.0, 27.0]], "adsorbate": ["Si 0.84 2.16 3.38", "C 0.37 0.39 2.96", "H -0.51 0.34 2.29", "H 1.20 -0.15 2.51", "H 0.06 -0.16 3.85", "C 2.60 2.63 2.98", "H 3.16 1.79 2.54", "H 3.14 2.94 3.87", "H 2.67 3.49 2.29", "C 0.61 2.37 5.22", "H 0.84 3.38 5.57", "H 1.30 1.69 5.73", "H -0.40 2.12 5.56", "C -1.69 3.01 2.91", "N -0.29 3.29 2.52", "C 0.00 4.69 2.92", "H -1.96 1.98 2.70", "H -2.35 3.68 2.35", "H -1.85 3.22 3.98", "H 1.03 4.96 2.70", "H -0.21 4.84 3.99", "H -0.67 5.36 2.36"], "nearest_atoms_of_the_slab": ["Mo 0.00 0.00 0.00", "Mo 3.00 3.01 0.00", "Mo -0.04 3.04 0.14", "N -1.53 1.50 0.30", "N 1.51 4.54 0.31", "N 1.51 -1.51 0.36", "Mo -3.03 3.01 -0.03", "Mo 0.00 6.03 -0.03", "N 4.52 1.49 0.36", "N -4.52 4.52 0.38", "N -1.51 7.52 0.38", "Mo 3.02 -0.01 0.06", "Mo -3.01 6.01 0.07", "Mo -3.06 -0.03 0.07", "Mo 3.03 6.06 0.07"]}}, "as_the_other_functionals_relaxed_it": {"rev-vdW-DF2": {"lattice_longer_by_percent": 0.3, "bond_from_its_N_to_Mo_ang": 2.41}, "vdW-DF2": {"lattice_longer_by_percent": 2.9, "bond_from_its_N_to_Mo_ang": 2.63}}, "orbital_levels_from_the_vacuum_eV": {"about": "An empty level within 1.2 eV of the vacuum is left out.", "r²SCAN+rVV10": {"free_adsorbate": {"highest_filled": -4.97}}}, "runs_below": "They are those on the slab with its adsorbate, and any that ran out of memory. The references' had like inputs, and are left out with their warnings. The first steps were stopped after six on purpose, which the DFT code can call a failure.", "run_times": ["relaxations with a learned potential, and not DFT (118 atoms): 32 s on one shared H100.", "search for poses with the learned potential PET-MAD-S 1.6.0 and D3 (118 atoms): 994 s on 16 vCPUs (Intel Xeon).", "r²SCAN+rVV10 first steps from several poses in the DFT code, 3 runs (118 atoms): 985 to 2,529 s each on 8 vCPUs (Intel Xeon).", "r²SCAN+rVV10 relaxation, 4 runs (118 atoms): 399 to 1,193 s each on 8 vCPUs (AMD EPYC, Intel Xeon).", "r²SCAN+rVV10 single point, 4 runs (118 atoms): 263 to 591 s each on 16 vCPUs (AMD EPYC).", "rev-vdW-DF2 relaxation (118 atoms): 2,116 s on 8 vCPUs (Intel Xeon).", "rev-vdW-DF2 single point (118 atoms): 84 s on 16 vCPUs (AMD EPYC).", "vdW-DF2 relaxation (118 atoms): 1,162 s on 8 vCPUs (Intel Xeon).", "vdW-DF2 single point (118 atoms): 110 s on 16 vCPUs (AMD EPYC)."]}